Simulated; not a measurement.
{"formula": "MgCr2O6", "space_group": "C2/m", "property": "magnetic ordering temperature, exchange couplings and magnons", "method": {"name": "r²SCAN+U (U = 1 eV on Cr) fit to collinear orders' energies, with a classical Monte Carlo", "program": "The DFT code and UppASD 6.0.2", "known_error": "On oxides and fluorides with a U it was mostly too low, and came within a quarter of the measured ordering temperature for 7 of 9 in our first test but only 1 of 11 in a second, where it gave 0.1 to 2 times the measured one, and it was far too high for a ferromagnetic iodide."}, "notes": ["These values belong to the calculated collinear order, which may well not be the real one, and another order would have others.", "The couplings are from the energies of collinear orders, with the relaxed crystal held. 16 runs were made, in cells of up to 18 atoms. The k-meshes have 80 to 192 points.", "The magnons are from linear spin-wave theory without anisotropy.", "The Curie–Weiss temperature is much rougher than an ordering temperature, and can have the wrong sign where couplings compete.", "A coupling's neighbours are the number of such pairs that an atom of its first site has, on average.", "With the same couplings, quantum spins S would have mean-field and Curie–Weiss temperatures (S + 1)/S times as large as these classical ones.", "With a U the couplings and magnons may still be too strong. Classical spins order too low, which can hide that in the temperature.", "The remaining notes are on the crystal's structure and ground state.", "r²SCAN+U can choose the wrong magnetic order, or give one to a crystal that really has none."], "caution": "Some of these results are doubtful; see the notes after them.", "structure": {"cell": {"a": 9.791, "b": 3.559, "c": 6.594, "beta": 102.49}, "sites": [["Mg", "2a", 0, 0, 0], ["Cr", "4i", 0.2406, 0, 0.6782], ["O", "4i", 0.094, 0, 0.7468], ["O", "4i", 0.2298, 0, 0.3862], ["O", "4i", 0.3803, 0, 0.8815]], "relaxed_in": "r²SCAN+U (U = 1 eV on Cr)", "starting_structure": "a calculated one from the Alexandria database"}, "values": {"neel_temperature_K": null, "mean_field_temperature_K": 106, "curie_weiss_temperature_K": 102, "model_keeps_the_order": true, "magnon_bandwidth_meV": 90, "fastest_magnon_speed_km_per_s": 3.7, "slowest_magnon_speed_km_per_s": 0.33, "mean_spins_with_what_they_induce_μB": {"Cr": 1.0}, "chief_couplings": [{"pair": "Cr–Cr", "distance_Å": 2.99, "neighbours": 2, "spins": "parallel", "J_meV": 4.0}, {"pair": "Cr–Cr", "distance_Å": 3.56, "neighbours": 2, "spins": "parallel", "J_meV": 8.6}, {"pair": "Cr–Cr", "distance_Å": 4.57, "neighbours": 2, "spins": "opposed", "J_meV": 0.32}, {"pair": "Cr–Cr", "distance_Å": 5.21, "neighbours": 4, "spins": "parallel", "J_meV": 0.41}, {"pair": "Cr–Cr", "distance_Å": 5.87, "neighbours": 1, "spins": "opposed", "J_meV": -1.2}]}, "ground_state": {"method": "r²SCAN+U", "program": "dft", "energy_above_hull_meV_per_atom": 122, "magnetic_order": "antiferromagnetic", "kind_of_order_is_decided_in_this_method": false}, "notes_on_the_results": {"notes": ["They are fitted to E = −Σ J e·e over pairs of unit vectors, so a positive J favours parallel spins. There are 7 couplings, out to 6.0 Å, which take in those of longer bonds. Of the couplings, 2 are too small to tell from none, and taken as none. The fit has no separate term for one bond within that reach, at 5.85 Å, so its coupling is either missing or taken in by others. The fit misses the energies by 0.05 meV per spin, where those energies span 23 meV per spin.", "All of one atom's couplings add up to: Cr +27.4 meV. In such a sum each counts as positive where it favours this order. In the model, parallel spins lie 0.57 meV per spin above this order, with the structure held.", "In the model this order is stable against every small turn, so no spiral, canting or other order lies lower.", "In a classical Monte Carlo (UppASD) it orders at 50 K, against 106 K in mean field. In one direction the order has next to no stiffness, so the Monte Carlo's figure depends much on the shape of the sample that was simulated, and isn't given as a value.", "The remaining notes are on the crystal's structure and ground state.", "Another structure of this formula, one from Alexandria in space group Amm2, lies 38 meV per atom below the crystal.", "The magnetic order is undecided, since the lowest states are too close to rank with confidence.", "The gap depends on the order: in r²SCAN+U and on the same k-points, another state, with a net moment of 2.0 μB per formula unit, has a gap that is 0.09 eV narrower.", "In our tests on oxides of tetravalent or pentavalent Cr, so narrow a gap in r²SCAN with a U was typically a quarter of HSE06's. So it may be several times too narrow, though the only one that we could set against measurement was too wide."]}, "run_times": {"this_property": ["r²SCAN+U single point, 14 runs (18 atoms, spin-polarised): from 5 s (96 k-points) to 31 s (80 k-points) on 16 vCPUs, summing to 3.9 min.", "r²SCAN+U single point, 2 runs (9 atoms, 192 k-points, spin-polarised): 19 to 30 s each on 4 vCPUs (Intel Xeon).", "UppASD, classical Heisenberg Monte Carlo temperature scan with the model's ground state and spin waves (4 spins and 22 couplings per cell, supercells of some thousands of spins): 14 s on 16 vCPUs (Intel Xeon).", "Together these used 70 vCPU-minutes."]}}